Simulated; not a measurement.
{"formula": "NbNiRuIr", "space_group": "Pmmm", "property": "relaxed structure and formation energy", "method": {"name": "r²SCAN", "program": "dft", "known_error": "On alloys and other crystals with few anions or none in our tests, it missed measured formation enthalpies by 0.05 eV per atom and volumes by 1.5% on average."}, "notes": ["A learned potential took the relaxation's first steps, and DFT finished it. No distortion of lower symmetry was looked for, except any that an order of spins or orbitals brings, so the crystal may be unstable against one.", "The values with spin–orbit coupling rest on a further run, with no atom moved. All the others leave it out.", "The hull is built from a list of measured and predicted phases of these elements, in the same method. Most of those were relaxed by a learned potential and then loosely by DFT, which in a few left the potential's cell as it was.", "In our tests the cohesive energies of 22 transition metals missed by 0.4 eV per atom on average, and a compound carries its elements' errors in proportion.", "The states at the Fermi level are averaged over about 0.1 eV.", "Our list of phases has no other structure of this formula, so none was compared."], "structure": {"cell": {"a": 3.695, "b": 3.826, "c": 3.917}, "sites": [["Nb", "1a", 0, 0, 0], ["Ni", "1g", 0, 0.5, 0.5], ["Ru", "1f", 0.5, 0.5, 0], ["Ir", "1d", 0.5, 0, 0.5]], "relaxed_in": "r²SCAN", "before_relaxation": {"source": "a calculated one from the Alexandria database", "space_group": "Pmmm", "cell": {"a": 3.75, "b": 3.861, "c": 3.94}, "sites": [["Nb", "1a", 0, 0, 0], ["Ni", "1g", 0, 0.5, 0.5], ["Ru", "1f", 0.5, 0.5, 0], ["Ir", "1d", 0.5, 0, 0.5]]}}, "values": {"formation_energy_eV_per_atom": -0.393, "energy_above_hull_meV_per_atom": 7, "cohesive_energy_eV_per_atom": 6.52, "band_gap_eV": 0.0, "states_at_fermi_level_per_eV_per_atom": 0.57, "unenhanced_sommerfeld_coefficient_mJ_per_K2_per_mol_of_atoms": 1.34, "density_g_per_cm3": 13.34, "volume_Å3_per_atom": 13.84, "magnetic_order": "none", "formation_energy_with_spin_orbit_eV_per_atom": -0.395, "band_gap_with_spin_orbit_eV": 0.0, "states_at_fermi_level_with_spin_orbit_per_eV_per_atom": 0.56, "dimensions_of_bonding": 3, "is_polar": false, "nearest_neighbours_Å": {"Nb–Ru": 2.66, "Ni–Ir": 2.66}, "neighbours": {"Nb": "4 Ru at 2.66 Å, 4 Ir at 2.69 Å and 4 Ni at 2.74 Å [cuboctahedron]", "Ni": "4 Ir at 2.66 Å, 4 Ru at 2.69 Å and 4 Nb at 2.74 Å [cuboctahedron]", "Ru": "4 Nb at 2.66 Å, 4 Ni at 2.69 Å and 4 Ir at 2.74 Å [cuboctahedron]", "Ir": "4 Ni at 2.66 Å, 4 Nb at 2.69 Å and 4 Ru at 2.74 Å [cuboctahedron]"}, "shortest_distances_of_other_pairs_Å": {"Nb–Nb": 3.7, "Ni–Ni": 3.7, "Ru–Ru": 3.7, "Ir–Ir": 3.7}, "lowest_mixture_of_other_formulas": [{"formula": "NbNi2Ir", "space_group": "Cmcm", "share_of_atoms": 0.5, "formation_energy_eV_per_atom": -0.436, "structure_is_from": "OQMD"}, {"formula": "NbRu2Ir", "space_group": "P4/mmm", "share_of_atoms": 0.5, "formation_energy_eV_per_atom": -0.363, "structure_is_from": "OQMD"}], "energy_above_that_mixture_meV_per_atom": 7}, "notes_on_the_results": {"notes": ["The formation energy is relative to bcc Nb, ferromagnetic fcc Ni, hcp Ru and fcc Ir.", "No lower state came from starting with parallel or opposed spins."]}, "run_times": {"relaxation_and_ground_state": ["The learned potential PET-OMat, first guess at the structure, which DFT may not use (4 atoms): 9 s on 4 vCPUs (AMD EPYC).", "r²SCAN single point, 14 runs: from 4 s (4 atoms, 588 k-points, light settings) to 75 s (4 atoms, 588 k-points, spin-polarised, light settings) on 4 vCPUs, summing to 7.8 min.", "r²SCAN relaxation (4 atoms, 686 k-points, 5 steps): 37 s on 4 vCPUs (AMD EPYC).", "r²SCAN relaxation (4 atoms, 3,744 k-points, 4 steps): 24 s on 16 vCPUs (AMD EPYC).", "r²SCAN single point with band energies (4 atoms, 784 k-points, bands at 618 k-points): 20 s on 4 vCPUs (Intel Xeon).", "r²SCAN single point with density of states (4 atoms, 2,662 k-points): 31 s on 4 vCPUs (Intel Xeon).", "r²SCAN+SOC single point with density of states (4 atoms, 2,662 k-points): 1.7 min on 16 vCPUs (AMD EPYC).", "Together these used 71 vCPU-minutes."]}}